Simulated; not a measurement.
{"formula": "Na2Ba3(CN2)4", "space_group": "P2_1/c", "property": "electric field gradients and quadrupole couplings", "method": {"name": "r²SCAN", "program": "dft", "known_error": "In our tests on 74 crystals, 83 quadrupole couplings of various elements lay typically 10% from the measured ones, and within 25% four times in five, though small ones can be far off."}, "notes": ["The gradients are for atoms at rest. Vzz is the tensor's principal value of largest size. A coupling is the size of eQVzz/h, for the isotope's tabulated quadrupole moment Q (Stone, IAEA, INDC(NDS)-0833, 2021). A site's number counts its element's sites in the structure's order.", "The remaining notes are on the crystal's structure and ground state.", "The gap in r²SCAN is typically 20 to 30% too narrow, by our tests."], "caution": "Some of these results are doubtful; see the notes after them.", "structure": {"cell": {"a": 6.296, "b": 10.047, "c": 17.782, "beta": 110.41}, "sites": [["Na", "4e", 0.1088, 0.0228, 0.67], ["Na", "4e", 0.3889, 0.5209, 0.831], ["Ba", "4e", 0.106, 0.6277, 0.3567], ["Ba", "4e", 0.2345, 0.1894, 0.4934], ["Ba", "4e", 0.4127, 0.6801, 0.6541], ["C", "2a", 0, 0, 0], ["C", "2b", 0.5, 0, 0], ["C", "4e", 0.0445, 0.222, 0.7996], ["C", "4e", 0.2563, 0.604, 0.0023], ["C", "4e", 0.4399, 0.1745, 0.1912], ["N", "4e", 0.0625, 0.6165, 0.5105], ["N", "4e", 0.0641, 0.6205, 0.7281], ["N", "4e", 0.1498, 0.1739, 0.3241], ["N", "4e", 0.2436, 0.5808, 0.0688], ["N", "4e", 0.2683, 0.6199, 0.9353], ["N", "4e", 0.3319, 0.2238, 0.6625], ["N", "4e", 0.3947, 0.0772, 0.9463], ["N", "4e", 0.4482, 0.5766, 0.276]], "relaxed_in": "r²SCAN", "starting_structure": "a calculated one from the Materials Project"}, "values": {"sites": {"Na1": {"Vzz_1e21_V_per_m2": -0.34, "asymmetry": 0.81, "Vzz_axis": "at 43° to its shortest bond (to N)", "isotope": "23Na", "quadrupole_coupling_size_MHz": 0.847, "highest_NQR_line_MHz": 0.467}, "Na2": {"Vzz_1e21_V_per_m2": -0.32, "asymmetry": 0.6, "Vzz_axis": "at 25° to its shortest bond (to N)", "isotope": "23Na", "quadrupole_coupling_size_MHz": 0.811, "highest_NQR_line_MHz": 0.429}, "Ba1": {"Vzz_1e21_V_per_m2": 11.7, "asymmetry": 0.58, "isotope": "137Ba", "quadrupole_coupling_size_MHz": 66.6, "highest_NQR_line_MHz": 35.1}, "Ba2": {"Vzz_1e21_V_per_m2": -6.76, "asymmetry": 0.85, "isotope": "137Ba", "quadrupole_coupling_size_MHz": 38.6, "highest_NQR_line_MHz": 21.5}, "Ba3": {"Vzz_1e21_V_per_m2": 5.85, "asymmetry": 0.42, "isotope": "137Ba", "quadrupole_coupling_size_MHz": 33.4, "highest_NQR_line_MHz": 17.2}, "C1": {"Vzz_1e21_V_per_m2": -4.0, "asymmetry": 0.12}, "C2": {"Vzz_1e21_V_per_m2": -4.0, "asymmetry": 0.11}, "C3": {"Vzz_1e21_V_per_m2": -3.95, "asymmetry": 0.05}, "C4": {"Vzz_1e21_V_per_m2": -3.93, "asymmetry": 0.05}, "C5": {"Vzz_1e21_V_per_m2": -3.9, "asymmetry": 0.05}, "N1": {"Vzz_1e21_V_per_m2": -1.49, "asymmetry": 0.28, "isotope": "14N", "quadrupole_coupling_size_MHz": 0.737, "highest_NQR_line_MHz": 0.605}, "N2": {"Vzz_1e21_V_per_m2": 0.75, "asymmetry": 0.34, "isotope": "14N", "quadrupole_coupling_size_MHz": 0.371, "highest_NQR_line_MHz": 0.309}, "N3": {"Vzz_1e21_V_per_m2": 1.11, "asymmetry": 0.31, "isotope": "14N", "quadrupole_coupling_size_MHz": 0.546, "highest_NQR_line_MHz": 0.452}, "N4": {"Vzz_1e21_V_per_m2": 1.27, "asymmetry": 0.41, "isotope": "14N", "quadrupole_coupling_size_MHz": 0.628, "highest_NQR_line_MHz": 0.535}, "N5": {"Vzz_1e21_V_per_m2": 0.7, "asymmetry": 0.37, "isotope": "14N", "quadrupole_coupling_size_MHz": 0.346, "highest_NQR_line_MHz": 0.292}, "N6": {"Vzz_1e21_V_per_m2": 1.17, "asymmetry": 0.17, "isotope": "14N", "quadrupole_coupling_size_MHz": 0.579, "highest_NQR_line_MHz": 0.459}, "N7": {"Vzz_1e21_V_per_m2": -1.47, "asymmetry": 0.35, "isotope": "14N", "quadrupole_coupling_size_MHz": 0.728, "highest_NQR_line_MHz": 0.61}, "N8": {"Vzz_1e21_V_per_m2": 1.06, "asymmetry": 0.14, "isotope": "14N", "quadrupole_coupling_size_MHz": 0.524, "highest_NQR_line_MHz": 0.411}}}, "ground_state": {"method": "r²SCAN", "program": "dft", "energy_above_hull_meV_per_atom": 0, "magnetic_order": "none"}, "notes_on_the_results": {"notes": ["Where the asymmetry is near 1, Vzz's sign and axis say little."]}, "run_times": {"this_property": ["r²SCAN single point with electric field gradients (68 atoms, 40 k-points): 38 s on 16 vCPUs (AMD EPYC)."]}}